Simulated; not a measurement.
{"formula": "LaNb3O9", "space_group": "C2", "property": "Raman spectrum", "method": {"name": "harmonic modes at Γ, from force constants, Born charges and Raman tensors by perturbation theory in r²SCAN, with Placzek's formula for a powder's areas at 532 nm and 300 K, off resonance", "program": "The DFT code, with our own scripts for the modes, their symmetries and their areas", "known_error": "In our tests on 40 insulators, half of 110 measured Raman lines were met within 1.4%, and nine in ten within 7%; the line of largest area was the one that is measured strongest in 8 of 10 crystals (whose spectra we took from memory), and no efficiency was set against a measured one."}, "notes": ["Strongest means of largest area. Widths aren't calculated, and a narrow line may stand taller.", "Only a few kinds of bond are examined in naming a mode's motion, so it may also stretch others.", "Stability away from Γ wasn't calculated.", "The remaining notes are on the crystal's structure and ground state.", "The gap in r²SCAN is typically 20 to 30% too narrow, by our tests."], "caution": "Some of these results are doubtful; see the notes after them.", "values": {"lines_allowed_by_symmetry": 75, "strongest_line_cm-1": 179, "strongest_line_percent_of_area": 16, "strongest_line_efficiency_1e-9_per_cm_per_sr": 1300, "total_efficiency_1e-9_per_cm_per_sr": 8100, "lines": [{"frequency_cm-1": 57, "symmetry": "B", "area_percent_of_strongest": 18, "kinetic_energy_and_motion": "Nb 57%, O 37%"}, {"frequency_cm-1": 61, "symmetry": "B", "area_percent_of_strongest": 7, "kinetic_energy_and_motion": "O 76%, La 21%"}, {"frequency_cm-1": 79, "symmetry": "B", "area_percent_of_strongest": 9, "kinetic_energy_and_motion": "Nb 39%, O 36%, La 25%"}, {"frequency_cm-1": 89, "symmetry": "A", "area_percent_of_strongest": 9, "kinetic_energy_and_motion": "Nb 36%, O 33%, La 30%"}, {"frequency_cm-1": 93, "symmetry": "A", "area_percent_of_strongest": 17, "kinetic_energy_and_motion": "Nb 53%, O 41%"}, {"frequency_cm-1": 96, "symmetry": "B", "area_percent_of_strongest": 21, "kinetic_energy_and_motion": "O 37%, Nb 32%, La 31%"}, {"frequency_cm-1": 100, "symmetry": "A", "area_percent_of_strongest": 6, "kinetic_energy_and_motion": "La 63%, O 21%, Nb 16%"}, {"frequency_cm-1": 103, "symmetry": "A", "area_percent_of_strongest": 4, "kinetic_energy_and_motion": "La 73%, Nb 17%"}, {"frequency_cm-1": 107, "symmetry": "A", "area_percent_of_strongest": 11, "kinetic_energy_and_motion": "La 64%, O 20%, Nb 16%"}, {"frequency_cm-1": 109, "symmetry": "B", "area_percent_of_strongest": 7, "kinetic_energy_and_motion": "La 51%, O 36%"}, {"frequency_cm-1": 120, "symmetry": "B", "area_percent_of_strongest": 12, "kinetic_energy_and_motion": "O 71%, Nb 25%"}, {"frequency_cm-1": 130, "symmetry": "B", "area_percent_of_strongest": 12, "kinetic_energy_and_motion": "O 71%, La 15%"}, {"frequency_cm-1": 135, "symmetry": "A", "area_percent_of_strongest": 7, "kinetic_energy_and_motion": "O 87%"}, {"frequency_cm-1": 140, "symmetry": "A", "area_percent_of_strongest": 3, "kinetic_energy_and_motion": "O 87%"}, {"frequency_cm-1": 147, "symmetry": "B", "area_percent_of_strongest": 6, "kinetic_energy_and_motion": "O 52%, La 34%"}, {"frequency_cm-1": 149, "symmetry": "B", "area_percent_of_strongest": 5, "kinetic_energy_and_motion": "O 78%, La 17%"}, {"frequency_cm-1": 154, "symmetry": "A", "area_percent_of_strongest": 2, "kinetic_energy_and_motion": "O 92%"}, {"frequency_cm-1": 161, "symmetry": "B", "area_percent_of_strongest": 12, "kinetic_energy_and_motion": "O 75%"}, {"frequency_cm-1": 164, "symmetry": "A", "area_percent_of_strongest": 23, "kinetic_energy_and_motion": "O 65%, Nb 30%"}, {"frequency_cm-1": 173, "symmetry": "B", "area_percent_of_strongest": 41, "kinetic_energy_and_motion": "Nb 48%, O 47%"}, {"frequency_cm-1": 174, "symmetry": "B", "area_percent_of_strongest": 27, "kinetic_energy_and_motion": "O 77%"}, {"frequency_cm-1": 179, "symmetry": "A", "area_percent_of_strongest": 100, "kinetic_energy_and_motion": "O 72%, Nb 28%"}, {"frequency_cm-1": 196, "symmetry": "B", "area_percent_of_strongest": 23, "kinetic_energy_and_motion": "Nb 50%, O 46%"}, {"frequency_cm-1": 198, "symmetry": "A", "area_percent_of_strongest": 43, "kinetic_energy_and_motion": "O 75%, Nb 23%"}, {"frequency_cm-1": 207, "symmetry": "B", "area_percent_of_strongest": 5, "kinetic_energy_and_motion": "O 97%"}, {"frequency_cm-1": 208, "symmetry": "A", "area_percent_of_strongest": 2, "kinetic_energy_and_motion": "O 83%, Nb 17%"}, {"frequency_cm-1": 218, "symmetry": "A", "area_percent_of_strongest": 15, "kinetic_energy_and_motion": "O 55%, Nb 42%"}, {"frequency_cm-1": 228, "symmetry": "A", "area_percent_of_strongest": 14, "kinetic_energy_and_motion": "O 89%"}, {"frequency_cm-1": 236, "symmetry": "B", "area_percent_of_strongest": 8, "kinetic_energy_and_motion": "O 76%, Nb 20%"}, {"frequency_cm-1": 244, "symmetry": "A", "area_percent_of_strongest": 5, "kinetic_energy_and_motion": "O 92%"}, {"frequency_cm-1": 260, "symmetry": "A", "area_percent_of_strongest": 1, "kinetic_energy_and_motion": "O 55%, Nb 42%"}, {"frequency_cm-1": 262, "symmetry": "B", "area_percent_of_strongest": 2, "kinetic_energy_and_motion": "Nb 52%, O 45%"}, {"frequency_cm-1": 265, "symmetry": "B", "area_percent_of_strongest": 1, "kinetic_energy_and_motion": "O 61%, Nb 38%"}, {"frequency_cm-1": 271, "symmetry": "B", "area_percent_of_strongest": 3, "kinetic_energy_and_motion": "O 56%, Nb 43%"}, {"frequency_cm-1": 275, "symmetry": "A", "area_percent_of_strongest": 12, "kinetic_energy_and_motion": "Nb 55%, O 43%"}, {"frequency_cm-1": 294, "symmetry": "A", "area_percent_of_strongest": 2, "kinetic_energy_and_motion": "Nb 65%, O 34%"}, {"frequency_cm-1": 294, "symmetry": "B", "area_percent_of_strongest": 2, "kinetic_energy_and_motion": "O 93%"}, {"frequency_cm-1": 295, "symmetry": "B", "area_percent_of_strongest": 3, "kinetic_energy_and_motion": "Nb 58%, O 41%"}, {"frequency_cm-1": 297, "symmetry": "A", "area_percent_of_strongest": 4, "kinetic_energy_and_motion": "Nb 59%, O 40%"}, {"frequency_cm-1": 302, "symmetry": "A", "area_percent_of_strongest": 4, "kinetic_energy_and_motion": "O 92%"}, {"frequency_cm-1": 309, "symmetry": "B", "area_percent_of_strongest": "<1", "kinetic_energy_and_motion": "Nb 75%, O 25%"}, {"frequency_cm-1": 312, "symmetry": "A", "area_percent_of_strongest": "<1", "kinetic_energy_and_motion": "Nb 71%, O 28%"}, {"frequency_cm-1": 318, "symmetry": "B", "area_percent_of_strongest": "<1", "kinetic_energy_and_motion": "O 57%, Nb 41%"}, {"frequency_cm-1": 327, "symmetry": "A", "area_percent_of_strongest": 1, "kinetic_energy_and_motion": "O 54%, Nb 44%"}, {"frequency_cm-1": 334, "symmetry": "B", "area_percent_of_strongest": "<1", "kinetic_energy_and_motion": "O 57%, Nb 42%"}, {"frequency_cm-1": 344, "symmetry": "A", "area_percent_of_strongest": "<1", "kinetic_energy_and_motion": "Nb 50%, O 49%"}, {"frequency_cm-1": 346, "symmetry": "B", "area_percent_of_strongest": "<1", "kinetic_energy_and_motion": "O 68%, Nb 31%"}, {"frequency_cm-1": 348, "symmetry": "A", "area_percent_of_strongest": "<1", "kinetic_energy_and_motion": "O 78%, Nb 21%"}, {"frequency_cm-1": 390, "symmetry": "B", "area_percent_of_strongest": "<1", "kinetic_energy_and_motion": "O 96%"}, {"frequency_cm-1": 390, "symmetry": "A", "area_percent_of_strongest": 1, "kinetic_energy_and_motion": "O 85%"}, {"frequency_cm-1": 392, "symmetry": "A", "area_percent_of_strongest": 2, "kinetic_energy_and_motion": "O 96%"}, {"frequency_cm-1": 408, "symmetry": "B", "area_percent_of_strongest": "<1", "kinetic_energy_and_motion": "O 96%"}, {"frequency_cm-1": 412, "symmetry": "A", "area_percent_of_strongest": "<1", "kinetic_energy_and_motion": "O 95%"}, {"frequency_cm-1": 434, "symmetry": "B", "area_percent_of_strongest": "<1", "kinetic_energy_and_motion": "O 93%"}, {"frequency_cm-1": 439, "symmetry": "A", "area_percent_of_strongest": "<1", "kinetic_energy_and_motion": "O 80%, Nb 19%"}, {"frequency_cm-1": 468, "symmetry": "A", "area_percent_of_strongest": 2, "kinetic_energy_and_motion": "O 88%; stretches Nb–O"}, {"frequency_cm-1": 469, "symmetry": "B", "area_percent_of_strongest": "<1", "kinetic_energy_and_motion": "O 94%"}, {"frequency_cm-1": 481, "symmetry": "A", "area_percent_of_strongest": "<1", "kinetic_energy_and_motion": "O 72%, Nb 28%"}, {"frequency_cm-1": 524, "symmetry": "B", "area_percent_of_strongest": 1, "kinetic_energy_and_motion": "O 99%; stretches Nb–O"}, {"frequency_cm-1": 530, "symmetry": "B", "area_percent_of_strongest": 1, "kinetic_energy_and_motion": "O 95%; stretches Nb–O"}, {"frequency_cm-1": 558, "symmetry": "A", "area_percent_of_strongest": 8, "kinetic_energy_and_motion": "O 99%; stretches Nb–O"}, {"frequency_cm-1": 563, "symmetry": "B", "area_percent_of_strongest": 13, "kinetic_energy_and_motion": "O 99%; stretches Nb–O"}, {"frequency_cm-1": 577, "symmetry": "B", "area_percent_of_strongest": 14, "kinetic_energy_and_motion": "O 97%; stretches Nb–O"}, {"frequency_cm-1": 589, "symmetry": "A", "area_percent_of_strongest": 45, "kinetic_energy_and_motion": "O 97%; stretches Nb–O"}, {"frequency_cm-1": 595, "symmetry": "B", "area_percent_of_strongest": 3, "kinetic_energy_and_motion": "O 93%; stretches Nb–O"}, {"frequency_cm-1": 612, "symmetry": "A", "area_percent_of_strongest": 19, "kinetic_energy_and_motion": "O 93%; stretches Nb–O"}, {"frequency_cm-1": 617, "symmetry": "B", "area_percent_of_strongest": "<1", "kinetic_energy_and_motion": "O 94%; stretches Nb–O"}, {"frequency_cm-1": 620, "symmetry": "A", "area_percent_of_strongest": 1, "kinetic_energy_and_motion": "O 92%; stretches Nb–O"}, {"frequency_cm-1": 642, "symmetry": "A", "area_percent_of_strongest": "<1", "kinetic_energy_and_motion": "O 89%; stretches Nb–O"}, {"frequency_cm-1": 658, "symmetry": "B", "area_percent_of_strongest": 7, "kinetic_energy_and_motion": "O 88%; stretches Nb–O"}, {"frequency_cm-1": 868, "symmetry": "B", "area_percent_of_strongest": "<1", "kinetic_energy_and_motion": "O 99%; stretches Nb–O"}, {"frequency_cm-1": 889, "symmetry": "A", "area_percent_of_strongest": "<1", "kinetic_energy_and_motion": "O 96%; stretches Nb–O"}, {"frequency_cm-1": 902, "symmetry": "B", "area_percent_of_strongest": "<1", "kinetic_energy_and_motion": "O 96%; stretches Nb–O"}, {"frequency_cm-1": 945, "symmetry": "B", "area_percent_of_strongest": "<1", "kinetic_energy_and_motion": "O 97%; stretches Nb–O"}, {"frequency_cm-1": 945, "symmetry": "A", "area_percent_of_strongest": "<1", "kinetic_energy_and_motion": "O 97%; stretches Nb–O"}], "optical_modes_by_where_symmetry_allows_them": {"Raman and infrared": "37A + 38B"}, "mean_electronic_permittivity": 5.26}, "structure": {"cell": {"a": 16.776, "b": 5.578, "c": 9.688, "beta": 125.5}, "sites": [["La", "4c", 0.1691, 0, 0.3373], ["Nb", "4c", 0.0755, 0.501, 0.4109], ["Nb", "4c", 0.0844, 1.0042, 0.9174], ["Nb", "4c", 0.2479, 1.0007, 0.762], ["O", "2a", 0, 0.9838, 0], ["O", "2b", 0, 0.4761, 0.5], ["O", "4c", 0.0092, 0.2203, 0.2527], ["O", "4c", 0.009, 0.7403, 0.249], ["O", "4c", 0.164, 0.7403, 0.0972], ["O", "4c", 0.1659, 0.2214, 0.0984], ["O", "4c", 0.1662, 0.978, 0.8364], ["O", "4c", 0.1734, 0.2219, 0.5761], ["O", "4c", 0.1736, 0.7238, 0.5767], ["O", "4c", 0.1751, 0.4663, 0.3512]], "relaxed_in": "r²SCAN", "starting_structure": "a calculated one from the Alexandria database"}, "ground_state": {"method": "r²SCAN", "program": "dft", "energy_above_hull_meV_per_atom": 25, "magnetic_order": "none"}, "notes_on_the_results": {"notes": ["In the vibration at 179 cm⁻¹, with the largest move of an atom taken as 0.1 Å, the first-order changes of length include −0.04 to +0.04 Å for Nb–O (1.86 to 2.15 Å long, and changing most at 1.94) and −0.06 to +0.06 Å for La–O (2.58 to 2.98 Å long, and changing most at 2.98).", "For the three strongest lines, the sites with at least 15% of the kinetic energy are: Nb2 (18%) and O6 (15%) in the A line at 179 cm⁻¹; O6 (41%), O7 (17%) and O3 (15%) in the A line at 589 cm⁻¹; O7 (25%) in the A line at 198 cm⁻¹. An element's sites are numbered in the structure's order.", "With a least direct gap of only 2.76 eV in r²SCAN, the Raman strengths are rough, and in our test a gap of 1.2 eV gave ZnO the wrong strongest line. They grow fast as a gap narrows, so any error in the gap shows in them, and a laser of 2.33 eV that is near the real gap, or above it, gives other strengths, by resonance.", "Polar modes are given at their transverse frequencies, with only the Raman area that is scattered within about 15 cm⁻¹ of those. Their longitudinal and oblique waves scatter at other frequencies, up to 967 cm⁻¹, and are left out of the lines, the total and the shares.", "The remaining notes are on the crystal's structure and ground state.", "The crystal lies 25 meV per atom above another structure of this formula, one from Alexandria in space group P2_1/m."]}, "run_times": {"this_property": ["r²SCAN DFPT Γ-point phonons, permittivity and Born charges with their ground state (26 atoms, 45 k-points, further k-points of its own for the field's response): 3.4 min on 16 vCPUs (Intel Xeon).", "r²SCAN DFPT Raman tensors and χ⁽²⁾ with their ground state (26 atoms, 48 k-points, further k-points of its own for the field's response): 6.1 min on 16 vCPUs (Intel Xeon).", "Together these used 2.5 vCPU-hours."]}}